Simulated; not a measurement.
{"material": "A free film of wurtzite (P6₃mc) ZnO with (10-10) faces, 6 layers of cations thick, in a 2×1 cell, at its crystal's own lattice, with 1 × (O replaced by 2 Cl) on each face of the cell", "series": ["A free film of wurtzite (P6₃mc) ZnO with (10-10) faces, 6 layers of cations thick, in a 2×1 cell, at its crystal's own lattice, with both faces ended alike. What changes is the ending."], "method": "Plane-wave PAW DFT in VASP 6.6.1, with static nuclei and a 600 eV cutoff, on a neutral periodic film of Zn24O22Cl4 with 14 Å of vacuum and a dipole correction. It was cut from the crystal's r²SCAN+rVV10 structure (indexed on a cell of 3.231, 3.231 and 5.200 Å at 90.0°, 90.0° and 120.0°), with a face of 6.461 × 5.200 Å at 90.0°. Energies are on a 3×2 k-mesh that is shifted off Γ. Levels are on a 3×4 one with Γ, which can miss a band's edge, and so are HSE06's energies, as differences from r²SCAN+rVV10's. One-shot HSE06 is HSE06's energy and levels on r²SCAN+rVV10's orbitals, without self-consistency. There is no vibrational energy, substrate or electrode. The learned potential PET-MAD, with an electrostatic term of ours, relaxed 572 arrangements of a face on 2 cuts of the crystal, with the inside held, and then 37 whole films. With its steps, r²SCAN+rVV10 relaxed 1 structure. No larger cell was searched, and no other phase unless the film fell into it. Its cations were cut only as they can be in the face's smallest cell. Every atom was free, with no symmetry. The other functionals' values are single points on that structure and on its crystal's. By our own marks, a film keeps its phase if at most a twentieth of its middle layers' bonds break, as few are new, and as vectors they lie within 0.28 Å of the crystal's on average. A bond that moves by over 1.2 Å counts as broken.", "known_errors": ["We have no measured energy for this sort of ending.", "The crystals' ionisation energies in HSE06, one-shot or self-consistent, against 9 from photoemission on oxides and GaN: 7% off on average (our mark is 10%), and 3 are too large in size; the changes between them are 71% off (mark 50%), and 24 of 27 go the right way. This missed our marks.", "A search with twice the effort, from another seed, found a lower form, by over 0.02 J/m², in 3 of 34 films with an ending or moved ions that keep their phase. The largest gain was 0.09 J/m², or 8% of their mean surface energy.", "The records give the forms so found, but a film with no such start may have missed as much.", "In PBEsol, Quantum ESPRESSO's energies for each area differ from VASP's by 1.1% on average, in 82 of our bare films.", "On average over the 27 of our bare ZnO films that had both, one-shot HSE06 differs from self-consistent HSE06 by 0.4% in the energy for each area, +0.32 eV (+5.0%) in the ionisation energy and +0.09 eV (+3.4%) in the gap."], "thickness_at_the_crystal's_density_nm": 1.68, "r²SCAN+rVV10_phase": "Of the 48 bonds that its middle has as cut, it has broken 0, and it has made 0 new. As vectors they lie 0.04 Å from the crystal's. The coordination there is 4.0. So it keeps its phase.", "energies": {"about": "The film's energy over that of its crystal and the gases, for the area of its two faces, so it's their mean. The cell takes up 4 HCl and gives off 2 H2O, as free molecules at 0 K.", "surface_energy_J_per_m2": {"r²SCAN+rVV10": 0.133, "r²SCAN": 0.053, "PBEsol": -0.007, "LDA": 0.028, "one-shot HSE06": -0.028}, "the_compound's_usual_phase": "wurtzite (P6₃mc)", "the_film's_energy_over_that_phase's_crystal_and_the_gases_meV_per_cation": {"r²SCAN+rVV10": 23.3, "r²SCAN": 9.3, "PBEsol": -1.2, "LDA": 4.9, "one-shot HSE06": -4.9}, "coverage": "2.98 × (O replaced by 2 Cl) per nm²", "energy_of_the_change_from_the_bare_film_eV": {"for": "each (O replaced by 2 Cl)", "r²SCAN+rVV10": -2.431, "r²SCAN": -2.231, "PBEsol": -2.111, "LDA": -2.319, "one-shot HSE06": -2.174, "methods_agree_on_the_sign": "yes"}}, "r²SCAN+rVV10_stress": {"about": "The film's stress beyond its crystal's, as the mean of its two faces. It's positive where a face would shrink, and x is along the cell's first axis.", "surface_stress_N_per_m": {"xx": -0.2, "yy": -1.37, "xy": 0.11}}, "r²SCAN+rVV10_polarisation": {"cations'_mean_shift_against_the_anions_along_x_y_and_the_normal_A": {"in_the_crystal": [0.0, 0.624, 0.0], "in_the_film's_middle": [0.0, 0.624, 0.001]}, "about_that_shift": "The film's is the crystal's, plus the mean change in each middle cation's offset from the centre of the 5 anions that are its nearest in the unstrained crystal.", "that_shift_in_the_middle_along_the_crystal's_as_percent_of_it": 100}, "levels_eV": {"the_top's_vacuum_over_the_bottom's": {"r²SCAN+rVV10": -0.01, "r²SCAN": -0.01, "PBEsol": -0.01, "LDA": -0.01}, "about_the_edges": "Against the vacuum beside each face. The film's own edges are its last filled and first empty levels, wherever in the film they lie. The crystal's edges are those of the bulk, placed by the mean potential at the middle layers' cations, so they leave out surface states and confinement.", "the_film's_own_edges": {"r²SCAN+rVV10": {"top": {"ionisation_energy": 7.11, "electron_affinity": 5.6}, "bottom": {"ionisation_energy": 7.12, "electron_affinity": 5.61}, "gap": 1.51}, "one-shot HSE06": {"top": {"ionisation_energy": 8.12, "electron_affinity": 5.34}, "bottom": {"ionisation_energy": 8.13, "electron_affinity": 5.35}, "gap": 2.78}}, "the_crystal's_edges": {"r²SCAN+rVV10": {"top": {"ionisation_energy": 7.14, "electron_affinity": 5.96}, "bottom": {"ionisation_energy": 7.15, "electron_affinity": 5.96}, "gap": 1.19}, "one-shot HSE06": {"top": {"ionisation_energy": 8.2, "electron_affinity": 5.62}, "bottom": {"ionisation_energy": 8.21, "electron_affinity": 5.63}, "gap": 2.58}}, "change_in_the_crystal's_ionisation_energy_from_the_bare_film_as_the_faces'_mean": {"r²SCAN+rVV10": 0.89, "one-shot HSE06": 0.89, "methods_agree_on_the_sign": "yes"}}, "r²SCAN+rVV10_structure": {"about": "Coordinations are Hoppe's effective ones, with their weighted bond lengths. An anion's charge is Bader's, with its hydrogens'. A face's anions are those down to 1.2 Å under its outer layer of cations.", "space_group_within_0.05_A": "Pc", "its_cut_leaves_two_like_faces": true, "the_crystal": {"coordination": 4.0, "bond_A": 1.969, "bader_charge_e": 1.27, "anions": ["4 O on 4 cations at 1.97 Å, -1.27 e"]}, "layers_of_cations_from_the_top": {"coordination": [4.0, 4.0, 4.0, 4.0, 4.0, 4.0], "bond_A": [2.076, 1.971, 1.97, 1.97, 1.971, 2.076], "bader_charge_e": [1.24, 1.27, 1.27, 1.27, 1.27, 1.24]}, "spacings_between_them_A": [2.834, 2.8, 2.801, 2.801, 2.834], "their_changes_from_the_crystal's_percent": [1.3, 0.1, 0.1, 0.1, 1.3], "each_face's_anions_and_any_foreign_ones_inside": {"top": ["1 Cl on 2 cations at 2.34 Å, -0.59 e", "1 Cl on 3 cations at 2.38 Å, -0.61 e", "1 O on 3 cations at 1.87 Å, -1.23 e", "2 O on 4 cations at 1.98 Å, -1.26 e"], "bottom": ["1 Cl on 2 cations at 2.34 Å, -0.59 e", "1 Cl on 3 cations at 2.38 Å, -0.61 e", "1 O on 3 cations at 1.87 Å, -1.23 e", "2 O on 4 cations at 1.98 Å, -1.26 e"]}, "cell_A": [[6.461, 0.0, 0.0], [0.0, 5.2, 0.0], [0.0, 0.0, 32.7]], "fractional_positions": {"Cl": "0.7672 0.3923 0.7857; 0.4952 0.8874 0.7437; 0.4955 0.3903 0.2562; 0.7676 0.8949 0.2143", "Zn": "0.5227 0.4346 0.7332; 0.9846 0.4955 0.7308; 0.2260 0.0031 0.6997; 0.7705 0.9949 0.6968; 0.2532 0.4990 0.6469; 0.7500 0.4994 0.6400; 0.0042 0.9982 0.6138; 0.4974 0.0031 0.6131; 0.0036 0.4989 0.5580; 0.4989 0.5014 0.5571; 0.2502 0.0008 0.5282; 0.7521 0.0005 0.5280; 0.7521 0.5016 0.4720; 0.2501 0.5019 0.4718; 0.4989 0.0032 0.4429; 0.0035 0.0008 0.4420; 0.4974 0.5057 0.3869; 0.0041 0.5013 0.3862; 0.7498 0.0026 0.3600; 0.2532 0.0021 0.3530; 0.7708 0.4975 0.3031; 0.2264 0.5055 0.3003; 0.9851 0.9977 0.2692; 0.5231 0.9380 0.2668", "O": "0.9957 0.8563 0.7248; 0.2557 0.3783 0.7059; 0.7492 0.3668 0.6951; 0.2541 0.8794 0.6434; 0.7476 0.8774 0.6402; 0.0100 0.3787 0.6152; 0.4925 0.3817 0.6142; 0.0013 0.8792 0.5569; 0.5010 0.8809 0.5562; 0.7522 0.3812 0.5293; 0.2502 0.3799 0.5285; 0.2502 0.8808 0.4714; 0.7521 0.8823 0.4707; 0.5010 0.3826 0.4437; 0.0013 0.3810 0.4430; 0.4925 0.8842 0.3858; 0.0099 0.8815 0.3848; 0.7476 0.3804 0.3597; 0.2540 0.3823 0.3567; 0.7495 0.8695 0.3049; 0.2560 0.8809 0.2941; 0.9960 0.3586 0.2752"}}, "run_times": ["a crystal's r²SCAN+rVV10 relaxation in VASP, with steps from PET-MAD (4 atoms): 283 s on 8 vCPUs (AMD EPYC).", "a search of the faces with the learned potential PET-MAD, 7 runs (24 to 50 atoms): 80 to 250 s each on 16 vCPUs (AMD EPYC, Intel Xeon).", "a film's r²SCAN+rVV10 relaxation in VASP, with steps from PET-MAD, 2 runs (24 atoms): 346 to 435 s each on 16 vCPUs (Intel Xeon).", "a film's r²SCAN+rVV10 relaxation in VASP, with steps from PET-MAD (50 atoms): 1,335 s on 32 vCPUs (Intel Xeon).", "relaxations with the learned potential PET-MAD, 3 runs (24 to 50 atoms): 14 to 28 s each on 8 vCPUs (AMD EPYC, Intel Xeon).", "a film's single points in VASP, in r²SCAN+rVV10, r²SCAN, PBEsol and the LDA, with Bader's charges by critic2 (50 atoms): 1,129 s on 32 vCPUs (Intel Xeon).", "a film's one-shot HSE06 single point in VASP, after one in r²SCAN+rVV10 (50 atoms): 1,331 s on 32 vCPUs (Intel Xeon).", "a crystal's single points in VASP, in r²SCAN+rVV10, r²SCAN, PBEsol and the LDA, with Bader's charges by critic2, 3 runs (4 to 8 atoms): 141 to 281 s each on 8 vCPUs (AMD EPYC, Intel Xeon).", "a crystal's one-shot HSE06 single point in VASP, after one in r²SCAN+rVV10 (8 atoms): 327 s on 16 vCPUs (AMD EPYC).", "a crystal's one-shot HSE06 single point in VASP, after one in r²SCAN+rVV10, 2 runs (4 atoms): 348 to 370 s each on 8 vCPUs (AMD EPYC).", "a film's single points in VASP, in r²SCAN+rVV10, r²SCAN, PBEsol and the LDA, with Bader's charges by critic2 (24 atoms): 473 s on 16 vCPUs (AMD EPYC).", "a film's r²SCAN+rVV10 single point in VASP, as a triplet (24 atoms): 485 s on 16 vCPUs (Intel Xeon).", "a film's one-shot HSE06 single point in VASP, after one in r²SCAN+rVV10 (24 atoms): 803 s on 16 vCPUs (AMD EPYC).", "a molecule's r²SCAN+rVV10 relaxation in VASP, and its single points in the other functionals, 2 runs (2 to 3 atoms): 239 to 457 s each on 16 vCPUs (AMD EPYC)."]}